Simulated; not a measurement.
{"formula": "EuCrO4(OH)", "space_group": "P2_1/c", "property": "Mössbauer parameters", "of": {"nucleus": "151Eu"}, "method": {"name": "r²SCAN", "program": "dft", "known_error": "In our tests its isomer shifts missed 26 measured ones by 1.3 mm/s on average, of a range of 14."}, "notes": ["The parameters are for atoms at rest. Velocities are for the γ ray of 21.54 keV. The coupling is eQVzz, for the ground level's tabulated quadrupole moment Q of +903 mb (Stone, IAEA, INDC(NDS)-0833, 2021). A site's number counts its element's sites in the structure's order.", "The isomer shift is against EuF₃, from the density at the nucleus by a straight line that is fitted to the measured shifts of 26 sites. It spreads the shifts of Eu(II) about half as widely again as they are measured. For Eu(III) it has held only in oxides and a fluoride. Beside Cl and Br, r²SCAN left that ion partly divalent, and its shift 4 mm/s too low. We haven't compared this nucleus's calculated couplings with measured ones.", "Spin–orbit coupling is left out, which can move the gradients at and beside Eu. In our tests it moved some heavy elements' by next to nothing, and Bi's in Bi₂Se₃ by over half.", "The gradients are those of the magnetic state, whose order, uneven filling of the orbitals or slight distortion can give a site a gradient or an asymmetry that the structure's symmetry forbids.", "The line was fitted to shifts from −13.6 to +0.8 mm/s, so one outside that range may be further off.", "The remaining notes are on the crystal's structure and ground state.", "r²SCAN puts Eu's filled 4f levels too high, which narrows the gap of a compound of divalent Eu or closes it, and its volume can be 5% too small. It also binds trivalent Eu too weakly, by about 0.6 eV for each Eu atom beyond its usual error, in our test against measurement.", "Beside the open 4f shell of trivalent Ce, Eu or Yb, the gap in r²SCAN usually opens at the 4f levels, and was 4 to 8 times too narrow in our tests on five oxides.", "r²SCAN can choose the wrong magnetic order, or give one to a crystal that really has none."], "caution": "The crystal's structure or ground state is in some doubt; see the notes after the results.", "structure": {"cell": {"a": 8.318, "b": 11.513, "c": 11.387, "beta": 132.95}, "sites": [["Eu", "4e", 0.2127, 0.0591, 0.3441], ["Eu", "4e", 0.2679, 0.5741, 0.1849], ["Cr", "4e", 0.1321, 0.1741, -0.0005], ["Cr", "4e", 0.4019, 0.6902, 0.5395], ["O", "4e", 0.0315, 0.5498, 0.9031], ["O", "4e", 0.0561, 0.5909, 0.6528], ["O", "4e", 0.0949, 0.1886, 0.439], ["O", "4e", 0.1277, 0.1706, 0.1406], ["O", "4e", 0.2148, 0.6197, 0.3679], ["O", "4e", 0.2977, 0.7418, 0.6096], ["O", "4e", 0.3715, 0.1283, 0.0772], ["O", "4e", 0.4002, 0.1015, 0.8255], ["O", "4e", 0.4805, 0.0092, 0.6266], ["O", "4e", 0.4969, 0.7003, 0.0115], ["H", "4e", 0.0404, 0.121, 0.6563], ["H", "4e", 0.4589, 0.5813, 0.8133]], "relaxed_in": "r²SCAN", "starting_structure": "a calculated one from the Materials Project"}, "values": {"sites": {"Eu1": {"isomer_shift_mm_per_s": 1.6, "quadrupole_coupling_mm_per_s": null}, "Eu2": {"isomer_shift_mm_per_s": 1.6, "quadrupole_coupling_mm_per_s": null}}, "mean_isomer_shift_mm_per_s": 1.6}, "ground_state": {"method": "r²SCAN", "program": "dft", "energy_above_hull_meV_per_atom": 0, "magnetic_order": "ferromagnetic", "kind_of_order_is_decided_in_this_method": false}, "notes_on_the_results": {"notes": ["At Eu1 the calculation gives a quadrupole coupling eQVzz of +15.53 mm/s, from Vzz = +12.4 at 54° to its shortest bond (to O) and η = 0.90, with Vzz in 10²¹ V/m².", "At Eu2 the calculation gives a quadrupole coupling eQVzz of +11.91 mm/s, from Vzz = +9.48 at 53° to its shortest bond (to O) and η = 0.40, with Vzz in 10²¹ V/m².", "No quadrupole coupling is given as a value, since the f shell isn't half full, and this calculation can't be relied on for which of its orbitals are filled.", "No hyperfine field is given, since in our tests at Eu and Gd its contact part was 3 to 8 times the whole measured field.", "The remaining notes are on the crystal's structure and ground state.", "Its Eu has a moment of about 6 μB, which marks it as trivalent, or nearly so. The real trivalent ion has no moment in its ground state, since its orbital moment, which is left out here, cancels its spin. r²SCAN also puts its one empty majority-spin 4f level at or just above the Fermi level, which closes any real gap or makes it far too narrow.", "The magnetic order is undecided, since the lowest states are too close to rank with confidence."]}, "run_times": {"this_property": ["r²SCAN single point with electric field gradients (64 atoms, 60 k-points, spin-polarised): 17 min on 16 vCPUs (AMD EPYC)."]}}